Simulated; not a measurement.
{"material": "amorphous Al₇₆Mg₂₄ oxide", "nominal_atomic_percent": {"Al": 31.93, "Mg": 10.08, "O": 57.98}, "how_its_cells_were_made": "The learned potential PET-MAD-S 1.6 cooled 6 melts of about 100 atoms (starting temperature 3100 to 3500 K) at 68 to 76 K/ps, with its pressure corrected to DFT's, to 45% of their starting temperature, and then to 300 K in a few ps. VASP, in r²SCAN+rVV10 without spin, then relaxed each glass's atoms and volume at 0 K. Springs kept the hot anions from pairing. So fast a quench leaves more disorder than a real glass has, and the composition may really crystallise or unmix.", "cells": 6, "density": {"method": "The volume that VASP's r²SCAN+rVV10 gave after the learned potential's quench.", "known_error": "It was 4% from the measured density (root mean square) in 45 oxide glasses and dense films.", "g_per_cm3": 3.06}, "thermal_conductivity": {"method": "Calculated by the harmonic theory of Allen and Feldman, in r²SCAN+rVV10 without spin, by our plane-wave PAW DFT code. That relaxed each cell's atoms again at its volume, to 0.003 eV/Å, and found its force constants by perturbation theory, at 500 eV and Γ. They were interpolated to 4×4×4 wavevectors, with the long-ranged forces of the Born charges. A mode's diffusivity sums its couplings to the others by the heat flux, and we gave that sum's delta function a Gaussian's standard deviation of 1.4 to 1.5 meV, which is four spacings of the lower half of the modes. The modes have Bose–Einstein statistics, and the structure is frozen at every temperature. Anharmonicity, the long free paths of sound waves, any electrons' heat and a film's interfaces are left out.", "known_error": "It usually reads low, and it failed its check on films. For about 55 bulk oxide glasses at room temperature, it gave a median 0.8 of the measured value, and 0.65 to 1.1 for eight in ten. About a quarter of those were measured as diffusivities, which we multiplied by our own heat capacities. For 19 oxide and nitride films the median was 0.8 too, but that range was 0.5 to 1.6, and it predicted the changes between one laboratory's films no better than assuming none. In–Zn and In–Ga–Zn oxides read 0.45 to 0.75, and no oxide of Hf or Zr could be checked. Other temperatures are nearly unchecked, and the cold values can be much lower still, as Si₃N₄'s was at 100 K.", "numerical_tests": "In tests on three to fourteen oxide cells each, other k-points, a higher cutoff or HSE06 moved the value at 300 K by under 2%. Twice the atoms moved Al₂O₃'s by 2%, and SiO₂'s by −1 ± 8%. VASP's force constants, with our own sum, agreed within 3% in two cells.", "cautions": ["Some of these results are doubtful; see the notes after them."], "at_300_k_w_per_m_k": 1.49, "its_standard_error_over_the_cells": 0.02, "by_cell_at_300_k_w_per_m_k": {"1": 1.59, "2": 1.45, "3": 1.5, "4": 1.5, "5": 1.45, "6": 1.47}, "thermal_diffusivity_at_300_k_mm2_per_s": 0.605, "by_temperature_w_per_m_k": {"100 K": 0.59, "150 K": 0.928, "200 K": 1.18, "250 K": 1.36, "300 K": 1.49, "400 K": 1.66, "500 K": 1.76, "600 K": 1.82}, "notes_on_the_results": {"cautions": ["In cell 1, some interpolated modes away from Γ are imaginary, and are left out.", "In cells 1, 4 and 6, halving or doubling the Gaussian changes the value at 100 K by 10 to 12%."]}}, "minimum_thermal_conductivity": {"method": "Cahill and Pohl's formula, for comparison, with the speeds of sound from Voigt's averages of VASP's r²SCAN+rVV10 elastic constants. For those a learned potential proposed how the ions follow a strain.", "known_error": "For about 75 oxides and nitrides, the value at 300 K was a median 1.0 times the measured one, and 0.7 to 1.6 for eight in ten. Such cells' Young's moduli average about a fifth under the measured ones, so the speeds are probably a tenth low.", "longitudinal_and_transverse_speeds_km_per_s": [7.72, 4.23], "at_300_k_w_per_m_k": 1.4, "at_high_temperature_w_per_m_k": 1.8}, "thermodynamics": {"method": "Our harmonic sums over the same r²SCAN+rVV10 modes of our DFT code, at constant volume.", "known_error": "They weren't checked against measurements. They leave out anharmonicity, expansion, the glass transition and the configurational entropy.", "heat_capacity_j_per_g_k": {"100 K": 0.24, "150 K": 0.421, "200 K": 0.579, "250 K": 0.708, "300 K": 0.808, "400 K": 0.947, "500 K": 1.03, "600 K": 1.08}, "vibrational_entropy_at_300_k_j_per_k_and_mole_of_atoms": 13.8, "zero_point_energy_mev_per_atom": 87.7}, "vibrations": {"method": "Our sums over the same harmonic r²SCAN+rVV10 modes and Allen–Feldman diffusivities of our DFT code, with the cells pooled. A participation ratio is 1 where all atoms share a mode's energy equally.", "known_error": "They weren't checked against measurements. In four cells of various glasses, VASP's wavenumbers agreed within about 5 cm⁻¹ (root mean square). So small a cell describes the lowest band poorly, and overstates a localised mode's participation ratio.", "columns": ["per cent of the modes", "their mean diffusivity in mm²/s", "per cent of the conductivity at 300 K", "their mean participation ratio at Γ", "per cent of the infrared intensity at Γ, by the Born charges of every cell"], "by_wavenumber_per_cm": {"0 to 100": [2.5, 1.405, 8.6, 0.34, 0.6], "100 to 200": [11.5, 0.784, 21.5, 0.48, 2.5], "200 to 300": [15.4, 0.71, 24.3, 0.49, 5.7], "300 to 400": [14.9, 0.654, 19.5, 0.5, 9.8], "400 to 500": [12.7, 0.539, 11.8, 0.48, 12.0], "500 to 600": [11.4, 0.388, 6.5, 0.41, 14.9], "600 to 700": [10.6, 0.298, 3.7, 0.34, 18.9], "700 to 800": [9.2, 0.242, 2.1, 0.25, 17.4], "800 to 900": [7.9, 0.236, 1.4, 0.2, 13.1], "900 to 1000": [3.3, 0.245, 0.5, 0.11, 4.1], "1000 to 1100": [0.6, 0.082, 0.0, 0.02, 0.9]}}, "dielectric_response": {"method": "Perturbation theory in r²SCAN+rVV10 by our DFT code, on a shifted 2×2×2 mesh, with the ions' part from the harmonic modes at Γ. One soft mode can dominate that part in a cell, so these are medians over every cell.", "known_error": "These weren't themselves checked against measurements. In 356 oxide cells both constants were a median 2% above those of a method in VASP, whose static constant erred by about 25% against measured oxides. That one was 1.6 to 1.8 times too high for five of nine films with much La or Zr, and only 0.4 to 0.6 of the four highest measured constants, those of Nb₂O₅, SrTa₂O₆, LaLuO₃ and a bismuth borate.", "electronic_dielectric_constant": 2.77, "static_dielectric_constant": 8.49, "mean_born_charges_e": {"Al": 2.68, "Mg": 2.02, "O": -1.82}}, "run_times": ["r²SCAN+rVV10 relaxation, perturbation theory with a field and Allen–Feldman sums in our DFT code, 6 runs (100 atoms): 278 to 394 s each on 16 vCPUs (AMD EPYC)."]}